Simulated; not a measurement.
{"formula": "Ba3BAsS7", "space_group": "Pnma", "property": "surface energy and band edges", "of": {"face": "(0 1 0)", "termination": "half a plane of S, with half a plane of S at 0.21 Å and Ba3BAsS3 at 1.75 Å beneath it as cut"}, "method": {"name": "r²SCAN+rVV10 on a slab, with HSE06 for the band edges that are marked so", "program": "dft", "known_error": "In our tests on ten faces, ionisation energies were on average 0.4 eV off in HSE06 and 0.8 in r²SCAN, and up to 1.1 and 1.7 too low (MgO), and seven faces' affinities 0.3 and 0.4 eV off on average, and up to 0.9 and 1.2; the surface energy is untested."}, "notes": ["The band edges are the crystal's own, and leave out the face's states in the gap.", "The cut isn't flat, but goes round some atoms.", "The cut breaks 14.9 Ba–S (3.14 to 3.57 Å) bonds per nm², for the two new faces together.", "The slab is bare and stoichiometric. A learned potential (PET-OMat) chose its cut and starting positions, from which r²SCAN+rVV10 relaxed it, with its middle held. A reconstruction may have been missed.", "The remaining notes are on the crystal's structure and ground state.", "The gap in r²SCAN+rVV10 is typically 20 to 30% too narrow, by our tests."], "values": {"surface_energy_J_per_m2": 0.46, "ionisation_energy_eV": 5.94, "electron_affinity_eV": 4.18, "ionisation_energy_hse06_eV": 6.35, "electron_affinity_hse06_eV": 3.83, "gap_at_face_eV": 1.3, "filled_surface_states_above_valence_top_eV": 0.46, "tensile_surface_stress_averaged_over_directions_N_per_m": 0.1, "outer_atoms_move_out_from_slab_middle_A": {"S": -0.09}}, "structure": {"cell": {"a": 8.868, "b": 6.652, "c": 21.18}, "sites": [["Ba", "4c", 0.009, 0.25, 0.103], ["Ba", "4c", 0.4085, 0.25, 0.7757], ["Ba", "4c", 0.4882, 0.25, 0.0761], ["B", "4c", 0.2629, 0.25, 0.2279], ["As", "4c", 0.2352, 0.25, 0.9425], ["S", "4c", 0.0807, 0.25, 0.8638], ["S", "4c", 0.2094, 0.25, 0.3113], ["S", "4c", 0.4734, 0.25, 0.9186], ["S", "8d", 0.2103, 0.5136, 0.0007], ["S", "8d", 0.2178, 0.5178, 0.6834]], "relaxed_in": "r²SCAN+rVV10", "starting_structure": "a guess, made by putting other elements into another crystal's structure, and relaxing or resizing it with learned potentials", "slab": {"atoms": 144, "thickness_A": 20.0, "surface_cell": {"a": 8.87, "b": 21.18, "gamma": 90.0}}}, "ground_state": {"method": "r²SCAN+rVV10", "program": "dft", "energy_above_hull_meV_per_atom": 2, "magnetic_order": "none"}, "run_times": {"this_property": ["The learned potential PET-OMat, first guess at the structure, which DFT may not use (48 atoms): 21 s on 4 vCPUs (Intel Xeon).", "The learned potential PET-OMat, screening and relaxations of candidate slabs, 4 runs: from 1.9 min (at most 128 atoms, 1 face) to 11 min (at most 200 atoms, 3 faces) on 16 vCPUs, summing to 26 min.", "r²SCAN+rVV10 relaxation in a fixed cell, 6 runs (cell with vacuum): from 24 s (48 atoms, 6 k-points, 7 steps) to 3.2 min (144 atoms, 2 k-points, 6 steps) on 16 vCPUs, summing to 11 min.", "r²SCAN+rVV10 single point, 12 runs: from 6 s (48 atoms, 12 k-points) to 3.8 min (144 atoms, 10 k-points, cell with vacuum) on 16 vCPUs, summing to 12 min.", "r²SCAN+rVV10 single point with band energies, 5 runs: from 8 s (48 atoms, 8 k-points, bands at 1 k-point) to 6.7 min (144 atoms, 3 k-points, bands at 10 k-points, cell with vacuum) on 16 vCPUs, summing to 13 min.", "HSE06 single point with band energies (48 atoms, 6 k-points, bands at 2 k-points): 67 s on 32 vCPUs (Intel Xeon).", "HSE06 single point, 3 runs (cell with vacuum): from 1.7 min (48 atoms, 4 k-points) to 7.4 min (96 atoms, 2 k-points) on 16 vCPUs, summing to 16 min.", "Together these used 21 vCPU-hours.", "These runs were for 3 cuts of its faces together."]}}